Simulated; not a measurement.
{"formula": "CsTl2AsO4", "space_group": "Imm2", "property": "electric field gradients and quadrupole couplings", "method": {"name": "r²SCAN", "program": "dft", "known_error": "In our tests on 74 crystals, 83 quadrupole couplings of various elements lay typically 10% from the measured ones, and within 25% four times in five, though small ones can be far off."}, "notes": ["The gradients are for atoms at rest. Vzz is the tensor's principal value of largest size. A coupling is the size of eQVzz/h, for the isotope's tabulated quadrupole moment Q (Stone, IAEA, INDC(NDS)-0833, 2021). A site's number counts its element's sites in the structure's order.", "Spin–orbit coupling is left out, which can move the gradients at and beside Tl. In our tests it moved some heavy elements' by next to nothing, and Bi's in Bi₂Se₃ by over half.", "We haven't compared a gradient at Tl with measurement, so the known error doesn't cover it.", "The remaining notes are on the crystal's structure and ground state.", "The gap in r²SCAN is typically 20 to 30% too narrow, by our tests.", "With spin–orbit coupling a gap in r²SCAN is usually too narrow, so it needn't be nearer the real one than the gap without."], "values": {"sites": {"Cs": {"Vzz_1e21_V_per_m2": 5.52, "asymmetry": 0.73, "isotope": "133Cs", "quadrupole_coupling_size_MHz": 0.458, "highest_NQR_line_MHz": 0.092}, "Tl": {"Vzz_1e21_V_per_m2": -9.86, "asymmetry": 0.45}, "As": {"Vzz_1e21_V_per_m2": 1.6, "asymmetry": 0.4, "Vzz_axis": "along c", "isotope": "75As", "quadrupole_coupling_size_MHz": 12.0, "highest_NQR_line_MHz": 6.16}, "O1": {"Vzz_1e21_V_per_m2": 11.4, "asymmetry": 0.06, "isotope": "17O", "quadrupole_coupling_size_MHz": 7.09, "highest_NQR_line_MHz": 2.12}, "O2": {"Vzz_1e21_V_per_m2": 12.6, "asymmetry": 0.05, "isotope": "17O", "quadrupole_coupling_size_MHz": 7.77, "highest_NQR_line_MHz": 2.33}}}, "structure": {"cell": {"a": 5.912, "b": 8.623, "c": 6.758}, "sites": [["Cs", "2a", 0, 0, 0], ["Tl", "4d", 0, 0.2238, 0.4979], ["As", "2b", 0, 0.5, 0.0185], ["O", "4c", 0.2604, 0, 0.3779], ["O", "4d", 0, 0.3358, 0.1567]], "relaxed_in": "r²SCAN", "starting_structure": "a calculated one, made by putting other elements into a structure from the Materials Project or the Crystallography Open Database and relaxing it with the learned potential PET-OMat"}, "ground_state": {"method": "r²SCAN", "program": "dft", "energy_above_hull_meV_per_atom": 29, "magnetic_order": "none"}, "notes_on_the_results": {"notes": ["By Löwdin's projections, As's p orbital along the axis of Vzz holds 0.68 electrons, and the two across it 0.68 each on average. These counts move charge from anions to cations, so they compare only between sites with like neighbours, and to about 0.03 electron. In our tests an imbalance of under 0.2 electron followed the gradient poorly."]}, "run_times": {"this_property": ["r²SCAN single point with electric field gradients (8 atoms, 288 k-points): 25 s on 4 vCPUs (Intel Xeon).", "r²SCAN single point (8 atoms, 288 k-points): 29 s on 4 vCPUs (Intel Xeon).", "Together these used 3.6 vCPU-minutes."]}}